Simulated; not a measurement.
{"material": "amorphous GeO₂ on GaN", "family": "amorphous insulators on GaN and silicon carbide", "design": {"channel": "GaN", "host": "Ge", "guest": null, "share": 0.3, "nitrogen": 0}, "what": "one periodic stack of amorphous GeO₂ and GaN(0001), with two interfaces", "formula": "Ga120Ge40H18N120O89", "method": "Quenched from the melt with the learned potential PET-MAD, and partly relaxed in r²SCAN with the channel's inner planes held. The barriers use this stack's line-up, HSE06 edges for the channel, and dielectric-dependent PBE0 edges for the vibrating glass. The channel is two mirrored halves, whose backs are capped with hydrogen and face each other across a gap.", "check_against_measurements": {"summary": "Barriers for holes were compared with 18 photoemission values from three groups, mostly of simple oxides on GaN. A change of insulator within one group's values was 0.63 eV off, against 1.03 eV for predicting no change, but among the metal oxides alone it was hardly better than predicting no change. Barriers for electrons failed the same check (1.6 eV off, no better than no change), and oxynitrides, the interface's own dipole and the other properties are unchecked.", "properties": {"barrier for holes": {"bar": "missed, with an error in a change of 0.63 eV, where 0.5 was allowed and predicting no change gives 1.03", "least_change_taken_as_resolved": "0.65 eV"}}, "failed": {"barrier for electrons": "an error in a change of 1.63 eV, against a bar of 0.50 and 1.60 for predicting no change"}}, "known_limit": "Against 12 measured cases on GaN and SiC, ten of this method's conduction edges were within about 0.8 eV, as often high as low. MgO's was about 3 eV too low, and that of an oxide of Al and Ti 1.5 eV too high. So a change in the barrier for electrons between insulators was no better than predicting none.", "caveats": ["By our own rule, a cell is partly crystallised if its cations' strongest Bragg peak is over half a perfect crystal's. Glassy ones have 0.15 to 0.4 of it, and some lie between.", "The hybrid's gaps of these glasses can miss those of real films by about 2 eV either way. Silica's is 9.9 eV against a measured 8.9 (Afanas'ev and Stesmans, 2000), and MgO's barriers on GaN are 2.3 eV for holes and 0.1 for electrons, against a measured 1.2 and 2.8 (Supardan and colleagues, 2019)."], "quench_ps": 13.8, "partly_crystallised": false, "strongest_bragg_peak_of_the_cations": 0.221, "barriers_ev": {"electrons": 0.897, "holes": 2.594}, "r2scan_gap_at_one_k_point_ev": 1.832, "largest_force_left_ev_angstrom": 0.041, "structure_from_learned_potential": {"lattice_angstrom": [[9.567, 5.524, 0.0], [-9.567, 5.524, 0.0], [0.0, 0.0, 48.618]], "sites_fractional": [["Ga", 0.0024, 0.4982, 0.5753], ["Ga", 0.1722, 0.8412, 0.5759], ["Ga", 0.0063, 0.0031, 0.5779], ["Ga", 0.1648, 0.3327, 0.5769], ["Ga", 0.3375, 0.6732, 0.5769], ["Ga", 0.3387, 0.1741, 0.5747], ["Ga", 0.5005, 0.506, 0.5777], ["Ga", 0.6717, 0.8373, 0.5787], ["Ga", 0.5021, 0.0038, 0.5773], ["Ga", 0.6696, 0.3324, 0.5769], ["Ga", 0.8338, 0.6635, 0.5767], ["Ga", 0.8337, 0.1644, 0.5751], ["N", 0.1691, 0.6703, 0.565], ["N", 0.338, 0.0046, 0.5626], ["N", 0.1686, 0.1699, 0.563], ["N", 0.3304, 0.5031, 0.5641], ["N", 0.504, 0.8374, 0.5642], ["N", 0.508, 0.3426, 0.5644], ["N", 0.6697, 0.6696, 0.5643], ["N", 0.8385, 0.9977, 0.564], ["N", 0.6659, 0.1674, 0.563], ["N", 0.8358, 0.4974, 0.5633], ["N", 0.0014, 0.832, 0.5643], ["N", 0.9991, 0.3328, 0.5627], ["Ga", 0.1674, 0.6674, 0.5237], ["Ga", 0.3346, 0.0007, 0.5231], ["Ga", 0.1661, 0.1668, 0.5235], ["Ga", 0.3327, 0.5001, 0.5239], ["Ga", 0.5013, 0.8343, 0.524], ["Ga", 0.5017, 0.3353, 0.5239], ["Ga", 0.667, 0.6673, 0.5242], ["Ga", 0.834, 0.9986, 0.524], ["Ga", 0.6661, 0.1667, 0.5234], ["Ga", 0.8332, 0.4993, 0.5234], ["Ga", 0.9999, 0.8333, 0.524], ["Ga", 0.9999, 0.3329, 0.5231], ["N", 0.0, 0.5, 0.5105], ["N", 0.1667, 0.8333, 0.5105], ["N", 0.0, 0.0, 0.5105], ["N", 0.1667, 0.3333, 0.5105], ["N", 0.3333, 0.6667, 0.5105], ["N", 0.3333, 0.1667, 0.5105], ["N", 0.5, 0.5, 0.5105], ["N", 0.6667, 0.8333, 0.5105], ["N", 0.5, 0.0, 0.5105], ["N", 0.6667, 0.3333, 0.5105], ["N", 0.8333, 0.6667, 0.5105], ["N", 0.8333, 0.1667, 0.5105], ["Ga", 0.0, 0.5, 0.4703], ["Ga", 0.1667, 0.8333, 0.4703], ["Ga", 0.0, 0.0, 0.4703], ["Ga", 0.1667, 0.3333, 0.4703], ["Ga", 0.3333, 0.6667, 0.4703], ["Ga", 0.3333, 0.1667, 0.4703], ["Ga", 0.5, 0.5, 0.4703], ["Ga", 0.6667, 0.8333, 0.4703], ["Ga", 0.5, 0.0, 0.4703], ["Ga", 0.6667, 0.3333, 0.4703], ["Ga", 0.8333, 0.6667, 0.4703], ["Ga", 0.8333, 0.1667, 0.4703], ["N", 0.1667, 0.6667, 0.4571], ["N", 0.3333, 1.0, 0.4571], ["N", 0.1667, 0.1667, 0.4571], ["N", 0.3333, 0.5, 0.4571], ["N", 0.5, 0.8333, 0.4571], ["N", 0.5, 0.3333, 0.4571], ["N", 0.6667, 0.6667, 0.4571], ["N", 0.8333, 1.0, 0.4571], ["N", 0.6667, 0.1667, 0.4571], ["N", 0.8333, 0.5, 0.4571], ["N", 0.0, 0.8333, 0.4571], ["N", 1.0, 0.3333, 0.4571], ["Ga", 0.1667, 0.6667, 0.4168], ["Ga", 0.3333, 1.0, 0.4168], ["Ga", 0.1667, 0.1667, 0.4168], ["Ga", 0.3333, 0.5, 0.4168], ["Ga", 0.5, 0.8333, 0.4168], ["Ga", 0.5, 0.3333, 0.4168], ["Ga", 0.6667, 0.6667, 0.4168], ["Ga", 0.8333, 1.0, 0.4168], ["Ga", 0.6667, 0.1667, 0.4168], ["Ga", 0.8333, 0.5, 0.4168], ["Ga", 0.0, 0.8333, 0.4168], ["Ga", 1.0, 0.3333, 0.4168], ["N", 0.0, 0.5, 0.4037], ["N", 0.1667, 0.8333, 0.4037], ["N", 0.0, 0.0, 0.4037], ["N", 0.1667, 0.3333, 0.4037], ["N", 0.3333, 0.6667, 0.4037], ["N", 0.3333, 0.1667, 0.4037], ["N", 0.5, 0.5, 0.4037], ["N", 0.6667, 0.8333, 0.4037], ["N", 0.5, 0.0, 0.4037], ["N", 0.6667, 0.3333, 0.4037], ["N", 0.8333, 0.6667, 0.4037], ["N", 0.8333, 0.1667, 0.4037], ["Ga", 0.0, 0.5, 0.3634], ["Ga", 0.1667, 0.8333, 0.3634], ["Ga", 0.0, 0.0, 0.3634], ["Ga", 0.1667, 0.3333, 0.3634], ["Ga", 0.3333, 0.6667, 0.3634], ["Ga", 0.3333, 0.1667, 0.3634], ["Ga", 0.5, 0.5, 0.3634], ["Ga", 0.6667, 0.8333, 0.3634], ["Ga", 0.5, 0.0, 0.3634], ["Ga", 0.6667, 0.3333, 0.3634], ["Ga", 0.8333, 0.6667, 0.3634], ["Ga", 0.8333, 0.1667, 0.3634], ["N", 0.1667, 0.6667, 0.3503], ["N", 0.3333, 1.0, 0.3503], ["N", 0.1667, 0.1667, 0.3503], ["N", 0.3333, 0.5, 0.3503], ["N", 0.5, 0.8333, 0.3503], ["N", 0.5, 0.3333, 0.3503], ["N", 0.6667, 0.6667, 0.3503], ["N", 0.8333, 1.0, 0.3503], ["N", 0.6667, 0.1667, 0.3503], ["N", 0.8333, 0.5, 0.3503], ["N", 0.0, 0.8333, 0.3503], ["N", 1.0, 0.3333, 0.3503], ["H", 0.3333, 1.0, 0.3293], ["H", 0.1667, 0.1667, 0.3293], ["H", 0.3333, 0.5, 0.3293], ["H", 0.5, 0.8333, 0.3293], ["H", 0.6667, 0.6667, 0.3293], ["H", 0.6667, 0.1667, 0.3293], ["H", 0.8333, 0.5, 0.3293], ["H", 0.0, 0.8333, 0.3293], ["H", 1.0, 0.3333, 0.3293], ["Ga", 0.9959, 0.4924, 0.999], ["Ga", 0.1614, 0.8266, 0.9998], ["Ga", 0.0008, 0.9937, 0.0016], ["Ga", 0.1745, 0.3311, 0.9995], ["Ga", 0.3346, 0.6682, 0.9982], ["Ga", 0.3304, 0.1598, 0.9989], ["Ga", 0.4971, 0.5065, 0.0017], ["Ga", 0.6651, 0.8283, 0.0011], ["Ga", 0.504, 0.9994, 0.9979], ["Ga", 0.6651, 0.3332, 0.9995], ["Ga", 0.8243, 0.6582, 0.998], ["Ga", 0.838, 0.1644, 0.0028], ["N", 0.1624, 0.6607, 0.0123], ["N", 0.3341, 0.9966, 0.0118], ["N", 0.1684, 0.1619, 0.0133], ["N", 0.3291, 0.5024, 0.014], ["N", 0.5, 0.8339, 0.0128], ["N", 0.4935, 0.3319, 0.012], ["N", 0.668, 0.6662, 0.015], ["N", 0.8345, 0.9971, 0.0145], ["N", 0.6693, 0.1665, 0.0127], ["N", 0.8315, 0.4964, 0.0129], ["N", 0.9932, 0.8236, 0.0133], ["N", 0.0067, 0.3314, 0.0131], ["Ga", 0.1662, 0.6654, 0.0525], ["Ga", 0.3336, 0.9995, 0.0526], ["Ga", 0.1672, 0.1664, 0.0533], ["Ga", 0.3326, 0.501, 0.0534], ["Ga", 0.4997, 0.8333, 0.0528], ["Ga", 0.4989, 0.3332, 0.0528], ["Ga", 0.668, 0.6671, 0.0539], ["Ga", 0.8334, 0.9992, 0.0539], ["Ga", 0.6665, 0.1665, 0.053], ["Ga", 0.8334, 0.5002, 0.0528], ["Ga", 0.9983, 0.8309, 0.0531], ["Ga", 0.0019, 0.3341, 0.0532], ["N", 0.0, 0.5, 0.0666], ["N", 0.1667, 0.8333, 0.0666], ["N", 0.0, 0.0, 0.0666], ["N", 0.1667, 0.3333, 0.0666], ["N", 0.3333, 0.6667, 0.0666], ["N", 0.3333, 0.1667, 0.0666], ["N", 0.5, 0.5, 0.0666], ["N", 0.6667, 0.8333, 0.0666], ["N", 0.5, 0.0, 0.0666], ["N", 0.6667, 0.3333, 0.0666], ["N", 0.8333, 0.6667, 0.0666], ["N", 0.8333, 0.1667, 0.0666], ["Ga", 0.0, 0.5, 0.1068], ["Ga", 0.1667, 0.8333, 0.1068], ["Ga", 0.0, 0.0, 0.1068], ["Ga", 0.1667, 0.3333, 0.1068], ["Ga", 0.3333, 0.6667, 0.1068], ["Ga", 0.3333, 0.1667, 0.1068], ["Ga", 0.5, 0.5, 0.1068], ["Ga", 0.6667, 0.8333, 0.1068], ["Ga", 0.5, 0.0, 0.1068], ["Ga", 0.6667, 0.3333, 0.1068], ["Ga", 0.8333, 0.6667, 0.1068], ["Ga", 0.8333, 0.1667, 0.1068], ["N", 0.1667, 0.6667, 0.12], ["N", 0.3333, 1.0, 0.12], ["N", 0.1667, 0.1667, 0.12], ["N", 0.3333, 0.5, 0.12], ["N", 0.5, 0.8333, 0.12], ["N", 0.5, 0.3333, 0.12], ["N", 0.6667, 0.6667, 0.12], ["N", 0.8333, 1.0, 0.12], ["N", 0.6667, 0.1667, 0.12], ["N", 0.8333, 0.5, 0.12], ["N", 0.0, 0.8333, 0.12], ["N", 1.0, 0.3333, 0.12], ["Ga", 0.1667, 0.6667, 0.1603], ["Ga", 0.3333, 1.0, 0.1603], ["Ga", 0.1667, 0.1667, 0.1603], ["Ga", 0.3333, 0.5, 0.1603], ["Ga", 0.5, 0.8333, 0.1603], ["Ga", 0.5, 0.3333, 0.1603], ["Ga", 0.6667, 0.6667, 0.1603], ["Ga", 0.8333, 1.0, 0.1603], ["Ga", 0.6667, 0.1667, 0.1603], ["Ga", 0.8333, 0.5, 0.1603], ["Ga", 0.0, 0.8333, 0.1603], ["Ga", 1.0, 0.3333, 0.1603], ["N", 0.0, 0.5, 0.1734], ["N", 0.1667, 0.8333, 0.1734], ["N", 0.0, 0.0, 0.1734], ["N", 0.1667, 0.3333, 0.1734], ["N", 0.3333, 0.6667, 0.1734], ["N", 0.3333, 0.1667, 0.1734], ["N", 0.5, 0.5, 0.1734], ["N", 0.6667, 0.8333, 0.1734], ["N", 0.5, 0.0, 0.1734], ["N", 0.6667, 0.3333, 0.1734], ["N", 0.8333, 0.6667, 0.1734], ["N", 0.8333, 0.1667, 0.1734], ["Ga", 0.0, 0.5, 0.2137], ["Ga", 0.1667, 0.8333, 0.2137], ["Ga", 0.0, 0.0, 0.2137], ["Ga", 0.1667, 0.3333, 0.2137], ["Ga", 0.3333, 0.6667, 0.2137], ["Ga", 0.3333, 0.1667, 0.2137], ["Ga", 0.5, 0.5, 0.2137], ["Ga", 0.6667, 0.8333, 0.2137], ["Ga", 0.5, 0.0, 0.2137], ["Ga", 0.6667, 0.3333, 0.2137], ["Ga", 0.8333, 0.6667, 0.2137], ["Ga", 0.8333, 0.1667, 0.2137], ["N", 0.1667, 0.6667, 0.2268], ["N", 0.3333, 1.0, 0.2268], ["N", 0.1667, 0.1667, 0.2268], ["N", 0.3333, 0.5, 0.2268], ["N", 0.5, 0.8333, 0.2268], ["N", 0.5, 0.3333, 0.2268], ["N", 0.6667, 0.6667, 0.2268], ["N", 0.8333, 1.0, 0.2268], ["N", 0.6667, 0.1667, 0.2268], ["N", 0.8333, 0.5, 0.2268], ["N", 0.0, 0.8333, 0.2268], ["N", 1.0, 0.3333, 0.2268], ["H", 0.3333, 1.0, 0.2478], ["H", 0.1667, 0.1667, 0.2478], ["H", 0.3333, 0.5, 0.2478], ["H", 0.5, 0.8333, 0.2478], ["H", 0.6667, 0.6667, 0.2478], ["H", 0.6667, 0.1667, 0.2478], ["H", 0.8333, 0.5, 0.2478], ["H", 0.0, 0.8333, 0.2478], ["H", 1.0, 0.3333, 0.2478], ["O", 0.9832, 0.9227, 0.8565], ["Ge", 0.8323, 0.1848, 0.6857], ["Ge", 0.3363, 0.4836, 0.6747], ["O", 0.4822, 0.6459, 0.6652], ["Ge", 0.6773, 0.1362, 0.6307], ["Ge", 0.3657, 0.7789, 0.9302], ["O", 0.0116, 0.284, 0.6977], ["O", 0.31, 0.328, 0.7833], ["O", 0.9738, 0.6784, 0.8791], ["Ge", 0.3122, 0.2885, 0.9399], ["Ge", 0.6159, 0.5717, 0.9451], ["O", 0.6533, 0.465, 0.6967], ["O", 0.1281, 0.8271, 0.9633], ["O", 0.6507, 0.8202, 0.6164], ["O", 0.8661, 0.455, 0.8414], ["O", 0.8402, 0.7652, 0.6837], ["O", 0.8236, 0.016, 0.6913], ["O", 0.3588, 0.7162, 0.6172], ["O", 0.8726, 0.1585, 0.964], ["Ge", 0.8503, 0.9901, 0.952], ["Ge", 0.2102, 0.9495, 0.9385], ["O", 0.06, 0.4218, 0.8024], ["Ge", 0.9673, 0.5066, 0.8119], ["Ge", 0.2033, 0.0441, 0.6271], ["O", 0.3116, 0.8973, 0.9198], ["O", 0.2954, 0.1416, 0.8202], ["O", 0.7976, 0.1209, 0.6108], ["O", 0.7109, 0.6042, 0.8521], ["O", 0.0439, 0.4669, 0.7457], ["O", 0.2162, 0.2297, 0.9091], ["Ge", 0.2188, 0.1475, 0.7883], ["O", 0.72, 0.408, 0.8886], ["O", 0.1032, 0.7671, 0.7554], ["O", 0.1998, 0.176, 0.7101], ["Ge", 0.3625, 0.0557, 0.8382], ["O", 0.2987, 0.1271, 0.9556], ["Ge", 0.8342, 0.8835, 0.7082], ["O", 0.227, 0.3362, 0.9633], ["O", 0.5303, 0.8501, 0.9144], ["O", 0.5105, 0.1509, 0.8573], ["Ge", 0.5053, 0.6785, 0.6299], ["O", 0.2251, 0.8919, 0.6138], ["O", 0.4659, 0.1881, 0.698], ["O", 0.1064, 0.272, 0.7528], ["Ge", 0.2321, 0.7752, 0.835], ["O", 0.7471, 0.2231, 0.9243], ["O", 0.6758, 0.6773, 0.9152], ["Ge", 0.7124, 0.4662, 0.771], ["O", 0.4847, 0.1713, 0.9127], ["O", 0.2144, 0.6813, 0.7115], ["O", 0.2942, 0.4622, 0.7095], ["O", 0.6683, 0.105, 0.6652], ["O", 0.9223, 0.598, 0.7166], ["O", 0.0388, 0.9927, 0.6146], ["O", 0.9682, 0.1579, 0.8742], ["Ge", 0.4637, 0.4703, 0.7951], ["Ge", 0.071, 0.6258, 0.7339], ["O", 0.7608, 0.2616, 0.7089], ["Ge", 0.5451, 0.2773, 0.884], ["O", 0.7476, 0.8737, 0.7827], ["O", 0.2885, 0.6715, 0.8486], ["O", 0.0004, 0.9982, 0.9637], ["Ge", 0.3151, 0.8318, 0.637], ["Ge", 0.1252, 0.9216, 0.7394], ["O", 0.2096, 0.9293, 0.7079], ["O", 0.2173, 0.9008, 0.8587], ["O", 0.2335, 0.0512, 0.6619], ["Ge", 0.8721, 0.0395, 0.794], ["O", 0.8292, 0.042, 0.828], ["O", 0.0408, 0.0631, 0.7943], ["O", 0.0996, 0.9428, 0.911], ["Ge", 0.5293, 0.5281, 0.8577], ["O", 0.7088, 0.8667, 0.8705], ["Ge", 0.3029, 0.5871, 0.8781], ["O", 0.3423, 0.1854, 0.6117], ["Ge", 0.1021, 0.2782, 0.8943], ["Ge", 0.6311, 0.308, 0.7116], ["O", 0.7042, 0.3185, 0.6169], ["Ge", 0.0599, 0.8614, 0.8795], ["Ge", 0.0095, 0.3363, 0.77], ["O", 0.2056, 0.4956, 0.656], ["O", 0.509, 0.6052, 0.771], ["Ge", 0.8726, 0.9957, 0.8591], ["O", 0.2581, 0.6355, 0.9081], ["O", 0.1547, 0.7396, 0.657], ["O", 0.3271, 0.7152, 0.9628], ["O", 0.9713, 0.9269, 0.7325], ["O", 0.1172, 0.3069, 0.6131], ["O", 0.5075, 0.017, 0.616], ["O", 0.3584, 0.3424, 0.665], ["Ge", 0.3212, 0.1939, 0.685], ["O", 0.4676, 0.5244, 0.6138], ["O", 0.1944, 0.4119, 0.8704], ["Ge", 0.6687, 0.8265, 0.9056], ["O", 0.242, 0.0568, 0.7612], ["O", 0.4032, 0.8964, 0.6689], ["O", 0.6922, 0.8596, 0.9641], ["O", 0.6216, 0.334, 0.7471], ["O", 0.3664, 0.9236, 0.8184], ["O", 0.4566, 0.3556, 0.8692], ["Ge", 0.0607, 0.3833, 0.6367], ["Ge", 0.8439, 0.4901, 0.629], ["O", 0.8582, 0.1723, 0.7762], ["O", 0.8695, 0.525, 0.6631], ["O", 0.6197, 0.3125, 0.9632], ["O", 0.5007, 0.5816, 0.9679], ["O", 0.8201, 0.6156, 0.6131], ["O", 0.5132, 0.021, 0.9599], ["O", 0.0828, 0.6883, 0.8152], ["O", 0.7704, 0.6088, 0.9618], ["O", 0.7734, 0.6394, 0.7608], ["O", 0.8594, 0.4621, 0.7828], ["Ge", 0.5885, 0.1772, 0.9414], ["O", 0.4469, 0.5292, 0.8271], ["Ge", 0.9057, 0.3063, 0.9419], ["Ge", 0.6797, 0.73, 0.7609], ["Ge", 0.1462, 0.2989, 0.718], ["O", 0.9985, 0.4885, 0.6152], ["O", 0.8291, 0.9749, 0.9167], ["O", 0.038, 0.3439, 0.9189], ["Ge", 0.2435, 0.8146, 0.6885], ["Ge", 0.8178, 0.5424, 0.8654], ["O", 0.6797, 0.7865, 0.7274], ["Ge", 0.8216, 0.6008, 0.6897], ["O", 0.595, 0.4253, 0.7982], ["O", 0.9521, 0.4473, 0.9626], ["O", 0.4762, 0.6209, 0.8789], ["O", 0.4847, 0.4076, 0.9293], ["O", 0.9021, 0.292, 0.6533]]}, "structure_after_r2scan": {"lattice_angstrom": [[9.567, 5.524, 0.0], [-9.567, 5.524, 0.0], [0.0, 0.0, 48.618]], "sites_fractional": [["Ga", 0.0023, 0.4985, 0.5756], ["Ga", 0.172, 0.8406, 0.5761], ["Ga", 0.0063, 0.0025, 0.5782], ["Ga", 0.1647, 0.3327, 0.5772], ["Ga", 0.3368, 0.6724, 0.5767], ["Ga", 0.3387, 0.1733, 0.5753], ["Ga", 0.5002, 0.5055, 0.5778], ["Ga", 0.6704, 0.8364, 0.5787], ["Ga", 0.5031, 0.0046, 0.5771], ["Ga", 0.6699, 0.3316, 0.5764], ["Ga", 0.8352, 0.6648, 0.5768], ["Ga", 0.834, 0.1644, 0.5753], ["N", 0.1687, 0.6701, 0.5651], ["N", 0.3374, 0.004, 0.5629], ["N", 0.1689, 0.1701, 0.5634], ["N", 0.3307, 0.5027, 0.5642], ["N", 0.5032, 0.8367, 0.5642], ["N", 0.5073, 0.3416, 0.5646], ["N", 0.6699, 0.6694, 0.5645], ["N", 0.838, 0.9974, 0.5643], ["N", 0.6676, 0.1675, 0.5626], ["N", 0.8361, 0.4979, 0.5633], ["N", 0.0024, 0.8329, 0.5642], ["N", 0.9998, 0.3334, 0.563], ["Ga", 0.1672, 0.6674, 0.5237], ["Ga", 0.3345, 0.0007, 0.5233], ["Ga", 0.1662, 0.1669, 0.5237], ["Ga", 0.3326, 0.4999, 0.5239], ["Ga", 0.5011, 0.8343, 0.5239], ["Ga", 0.5014, 0.3351, 0.5239], ["Ga", 0.6671, 0.6674, 0.5242], ["Ga", 0.834, 0.9987, 0.5241], ["Ga", 0.6664, 0.1667, 0.5231], ["Ga", 0.8333, 0.4995, 0.5234], ["Ga", 0.0001, 0.8336, 0.5239], ["Ga", 0.0001, 0.3331, 0.5232], ["N", 0.0, 0.5, 0.5105], ["N", 0.1667, 0.8333, 0.5105], ["N", 0.0, 0.0, 0.5105], ["N", 0.1667, 0.3333, 0.5105], ["N", 0.3333, 0.6667, 0.5105], ["N", 0.3333, 0.1667, 0.5105], ["N", 0.5, 0.5, 0.5105], ["N", 0.6667, 0.8333, 0.5105], ["N", 0.5, 0.0, 0.5105], ["N", 0.6667, 0.3333, 0.5105], ["N", 0.8333, 0.6667, 0.5105], ["N", 0.8333, 0.1667, 0.5105], ["Ga", 0.0, 0.5, 0.4703], ["Ga", 0.1667, 0.8333, 0.4703], ["Ga", 0.0, 0.0, 0.4703], ["Ga", 0.1667, 0.3333, 0.4703], ["Ga", 0.3333, 0.6667, 0.4703], ["Ga", 0.3333, 0.1667, 0.4703], ["Ga", 0.5, 0.5, 0.4703], ["Ga", 0.6667, 0.8333, 0.4703], ["Ga", 0.5, 0.0, 0.4703], ["Ga", 0.6667, 0.3333, 0.4703], ["Ga", 0.8333, 0.6667, 0.4703], ["Ga", 0.8333, 0.1667, 0.4703], ["N", 0.1667, 0.6667, 0.4571], ["N", 0.3333, 1.0, 0.4571], ["N", 0.1667, 0.1667, 0.4571], ["N", 0.3333, 0.5, 0.4571], ["N", 0.5, 0.8333, 0.4571], ["N", 0.5, 0.3333, 0.4571], ["N", 0.6667, 0.6667, 0.4571], ["N", 0.8333, 1.0, 0.4571], ["N", 0.6667, 0.1667, 0.4571], ["N", 0.8333, 0.5, 0.4571], ["N", 0.0, 0.8333, 0.4571], ["N", 1.0, 0.3333, 0.4571], ["Ga", 0.1667, 0.6667, 0.4168], ["Ga", 0.3333, 1.0, 0.4168], ["Ga", 0.1667, 0.1667, 0.4168], ["Ga", 0.3333, 0.5, 0.4168], ["Ga", 0.5, 0.8333, 0.4168], ["Ga", 0.5, 0.3333, 0.4168], ["Ga", 0.6667, 0.6667, 0.4168], ["Ga", 0.8333, 1.0, 0.4168], ["Ga", 0.6667, 0.1667, 0.4168], ["Ga", 0.8333, 0.5, 0.4168], ["Ga", 0.0, 0.8333, 0.4168], ["Ga", 1.0, 0.3333, 0.4168], ["N", 0.0, 0.5, 0.4037], ["N", 0.1667, 0.8333, 0.4037], ["N", 0.0, 0.0, 0.4037], ["N", 0.1667, 0.3333, 0.4037], ["N", 0.3333, 0.6667, 0.4037], ["N", 0.3333, 0.1667, 0.4037], ["N", 0.5, 0.5, 0.4037], ["N", 0.6667, 0.8333, 0.4037], ["N", 0.5, 0.0, 0.4037], ["N", 0.6667, 0.3333, 0.4037], ["N", 0.8333, 0.6667, 0.4037], ["N", 0.8333, 0.1667, 0.4037], ["Ga", 0.0, 0.5, 0.3634], ["Ga", 0.1667, 0.8333, 0.3634], ["Ga", 0.0, 0.0, 0.3634], ["Ga", 0.1667, 0.3333, 0.3634], ["Ga", 0.3333, 0.6667, 0.3634], ["Ga", 0.3333, 0.1667, 0.3634], ["Ga", 0.5, 0.5, 0.3634], ["Ga", 0.6667, 0.8333, 0.3634], ["Ga", 0.5, 0.0, 0.3634], ["Ga", 0.6667, 0.3333, 0.3634], ["Ga", 0.8333, 0.6667, 0.3634], ["Ga", 0.8333, 0.1667, 0.3634], ["N", 0.1667, 0.6667, 0.3503], ["N", 0.3333, 1.0, 0.3503], ["N", 0.1667, 0.1667, 0.3503], ["N", 0.3333, 0.5, 0.3503], ["N", 0.5, 0.8333, 0.3503], ["N", 0.5, 0.3333, 0.3503], ["N", 0.6667, 0.6667, 0.3503], ["N", 0.8333, 1.0, 0.3503], ["N", 0.6667, 0.1667, 0.3503], ["N", 0.8333, 0.5, 0.3503], ["N", 0.0, 0.8333, 0.3503], ["N", 1.0, 0.3333, 0.3503], ["H", 0.3333, 1.0, 0.3293], ["H", 0.1667, 0.1667, 0.3293], ["H", 0.3333, 0.5, 0.3293], ["H", 0.5, 0.8333, 0.3293], ["H", 0.6667, 0.6667, 0.3293], ["H", 0.6667, 0.1667, 0.3293], ["H", 0.8333, 0.5, 0.3293], ["H", 0.0, 0.8333, 0.3293], ["H", 1.0, 0.3333, 0.3293], ["Ga", 0.9944, 0.4932, 0.9994], ["Ga", 0.1602, 0.8272, 0.9997], ["Ga", 0.9999, 0.9944, 0.0017], ["Ga", 0.1724, 0.3316, 1.0], ["Ga", 0.3337, 0.6691, 0.9983], ["Ga", 0.3296, 0.1613, 0.9994], ["Ga", 0.4955, 0.5079, 0.0022], ["Ga", 0.6641, 0.8297, 0.0014], ["Ga", 0.5016, 0.9993, 0.998], ["Ga", 0.6632, 0.3335, 0.9998], ["Ga", 0.8219, 0.6582, 0.9983], ["Ga", 0.8367, 0.1656, 0.0032], ["N", 0.1613, 0.6616, 0.0122], ["N", 0.3325, 0.9972, 0.0118], ["N", 0.1673, 0.1626, 0.0135], ["N", 0.3271, 0.5028, 0.0142], ["N", 0.4992, 0.8347, 0.0129], ["N", 0.4927, 0.3335, 0.0122], ["N", 0.6667, 0.6676, 0.0152], ["N", 0.8341, 0.9984, 0.0145], ["N", 0.6674, 0.1665, 0.0127], ["N", 0.8299, 0.4969, 0.013], ["N", 0.9919, 0.8241, 0.0133], ["N", 0.0051, 0.3324, 0.0133], ["Ga", 0.166, 0.6656, 0.0525], ["Ga", 0.3334, 0.9996, 0.0527], ["Ga", 0.1671, 0.1665, 0.0535], ["Ga", 0.3322, 0.5011, 0.0536], ["Ga", 0.4996, 0.8335, 0.0529], ["Ga", 0.4987, 0.3334, 0.053], ["Ga", 0.668, 0.6674, 0.0541], ["Ga", 0.8333, 0.9993, 0.054], ["Ga", 0.6661, 0.1664, 0.0531], ["Ga", 0.8332, 0.5004, 0.0529], ["Ga", 0.998, 0.831, 0.0531], ["Ga", 0.0018, 0.3343, 0.0534], ["N", 0.0, 0.5, 0.0666], ["N", 0.1667, 0.8333, 0.0666], ["N", 0.0, 0.0, 0.0666], ["N", 0.1667, 0.3333, 0.0666], ["N", 0.3333, 0.6667, 0.0666], ["N", 0.3333, 0.1667, 0.0666], ["N", 0.5, 0.5, 0.0666], ["N", 0.6667, 0.8333, 0.0666], ["N", 0.5, 0.0, 0.0666], ["N", 0.6667, 0.3333, 0.0666], ["N", 0.8333, 0.6667, 0.0666], ["N", 0.8333, 0.1667, 0.0666], ["Ga", 0.0, 0.5, 0.1068], ["Ga", 0.1667, 0.8333, 0.1068], ["Ga", 0.0, 0.0, 0.1068], ["Ga", 0.1667, 0.3333, 0.1068], ["Ga", 0.3333, 0.6667, 0.1068], ["Ga", 0.3333, 0.1667, 0.1068], ["Ga", 0.5, 0.5, 0.1068], ["Ga", 0.6667, 0.8333, 0.1068], ["Ga", 0.5, 0.0, 0.1068], ["Ga", 0.6667, 0.3333, 0.1068], ["Ga", 0.8333, 0.6667, 0.1068], ["Ga", 0.8333, 0.1667, 0.1068], ["N", 0.1667, 0.6667, 0.12], ["N", 0.3333, 1.0, 0.12], ["N", 0.1667, 0.1667, 0.12], ["N", 0.3333, 0.5, 0.12], ["N", 0.5, 0.8333, 0.12], ["N", 0.5, 0.3333, 0.12], ["N", 0.6667, 0.6667, 0.12], ["N", 0.8333, 1.0, 0.12], ["N", 0.6667, 0.1667, 0.12], ["N", 0.8333, 0.5, 0.12], ["N", 0.0, 0.8333, 0.12], ["N", 1.0, 0.3333, 0.12], ["Ga", 0.1667, 0.6667, 0.1603], ["Ga", 0.3333, 1.0, 0.1603], ["Ga", 0.1667, 0.1667, 0.1603], ["Ga", 0.3333, 0.5, 0.1603], ["Ga", 0.5, 0.8333, 0.1603], ["Ga", 0.5, 0.3333, 0.1603], ["Ga", 0.6667, 0.6667, 0.1603], ["Ga", 0.8333, 1.0, 0.1603], ["Ga", 0.6667, 0.1667, 0.1603], ["Ga", 0.8333, 0.5, 0.1603], ["Ga", 0.0, 0.8333, 0.1603], ["Ga", 1.0, 0.3333, 0.1603], ["N", 0.0, 0.5, 0.1734], ["N", 0.1667, 0.8333, 0.1734], ["N", 0.0, 0.0, 0.1734], ["N", 0.1667, 0.3333, 0.1734], ["N", 0.3333, 0.6667, 0.1734], ["N", 0.3333, 0.1667, 0.1734], ["N", 0.5, 0.5, 0.1734], ["N", 0.6667, 0.8333, 0.1734], ["N", 0.5, 0.0, 0.1734], ["N", 0.6667, 0.3333, 0.1734], ["N", 0.8333, 0.6667, 0.1734], ["N", 0.8333, 0.1667, 0.1734], ["Ga", 0.0, 0.5, 0.2137], ["Ga", 0.1667, 0.8333, 0.2137], ["Ga", 0.0, 0.0, 0.2137], ["Ga", 0.1667, 0.3333, 0.2137], ["Ga", 0.3333, 0.6667, 0.2137], ["Ga", 0.3333, 0.1667, 0.2137], ["Ga", 0.5, 0.5, 0.2137], ["Ga", 0.6667, 0.8333, 0.2137], ["Ga", 0.5, 0.0, 0.2137], ["Ga", 0.6667, 0.3333, 0.2137], ["Ga", 0.8333, 0.6667, 0.2137], ["Ga", 0.8333, 0.1667, 0.2137], ["N", 0.1667, 0.6667, 0.2268], ["N", 0.3333, 1.0, 0.2268], ["N", 0.1667, 0.1667, 0.2268], ["N", 0.3333, 0.5, 0.2268], ["N", 0.5, 0.8333, 0.2268], ["N", 0.5, 0.3333, 0.2268], ["N", 0.6667, 0.6667, 0.2268], ["N", 0.8333, 1.0, 0.2268], ["N", 0.6667, 0.1667, 0.2268], ["N", 0.8333, 0.5, 0.2268], ["N", 0.0, 0.8333, 0.2268], ["N", 1.0, 0.3333, 0.2268], ["H", 0.3333, 1.0, 0.2478], ["H", 0.1667, 0.1667, 0.2478], ["H", 0.3333, 0.5, 0.2478], ["H", 0.5, 0.8333, 0.2478], ["H", 0.6667, 0.6667, 0.2478], ["H", 0.6667, 0.1667, 0.2478], ["H", 0.8333, 0.5, 0.2478], ["H", 0.0, 0.8333, 0.2478], ["H", 1.0, 0.3333, 0.2478], ["O", 0.9767, 0.9265, 0.8561], ["Ge", 0.8315, 0.1837, 0.685], ["Ge", 0.336, 0.4833, 0.6748], ["O", 0.482, 0.6458, 0.6653], ["Ge", 0.6789, 0.14, 0.6297], ["Ge", 0.3645, 0.7863, 0.9307], ["O", 0.0127, 0.2687, 0.6967], ["O", 0.3263, 0.3315, 0.779], ["O", 0.9707, 0.682, 0.8779], ["Ge", 0.305, 0.2894, 0.9401], ["Ge", 0.6084, 0.5752, 0.9455], ["O", 0.6658, 0.473, 0.7052], ["O", 0.1227, 0.8301, 0.9634], ["O", 0.6473, 0.8234, 0.6165], ["O", 0.8669, 0.4563, 0.8412], ["O", 0.8203, 0.757, 0.6827], ["O", 0.8105, 0.0104, 0.6907], ["O", 0.3517, 0.7099, 0.6175], ["O", 0.8729, 0.1621, 0.9643], ["Ge", 0.8504, 0.9944, 0.9521], ["Ge", 0.2027, 0.9512, 0.9383], ["O", 0.0601, 0.4259, 0.8004], ["Ge", 0.9673, 0.5084, 0.8116], ["Ge", 0.2021, 0.0406, 0.6278], ["O", 0.3045, 0.899, 0.9195], ["O", 0.3066, 0.1524, 0.8189], ["O", 0.812, 0.1369, 0.6117], ["O", 0.7037, 0.6018, 0.8523], ["O", 0.0126, 0.4554, 0.7429], ["O", 0.2055, 0.2278, 0.9096], ["Ge", 0.221, 0.156, 0.7881], ["O", 0.7207, 0.4087, 0.8881], ["O", 0.0882, 0.759, 0.7557], ["O", 0.2104, 0.1793, 0.7121], ["Ge", 0.3641, 0.0596, 0.8374], ["O", 0.2944, 0.1284, 0.9551], ["Ge", 0.8258, 0.8803, 0.7071], ["O", 0.2188, 0.3357, 0.9634], ["O", 0.5289, 0.8592, 0.9146], ["O", 0.51, 0.1519, 0.8573], ["Ge", 0.5046, 0.6791, 0.63], ["O", 0.2192, 0.883, 0.615], ["O", 0.472, 0.1914, 0.697], ["O", 0.1073, 0.281, 0.7528], ["Ge", 0.2282, 0.7787, 0.835], ["O", 0.7436, 0.222, 0.9246], ["O", 0.6688, 0.6821, 0.9158], ["Ge", 0.7068, 0.456, 0.7708], ["O", 0.4832, 0.1738, 0.9129], ["O", 0.2279, 0.687, 0.7146], ["O", 0.2943, 0.4627, 0.7097], ["O", 0.6688, 0.1081, 0.6643], ["O", 0.9688, 0.6433, 0.7077], ["O", 0.0387, 0.9923, 0.6151], ["O", 0.9629, 0.163, 0.8726], ["Ge", 0.4667, 0.4726, 0.7951], ["Ge", 0.0707, 0.6259, 0.7333], ["O", 0.7631, 0.2581, 0.7093], ["Ge", 0.5455, 0.2776, 0.884], ["O", 0.7918, 0.8732, 0.7818], ["O", 0.2762, 0.6711, 0.8499], ["O", 0.9998, 0.0008, 0.9638], ["Ge", 0.2885, 0.8044, 0.6382], ["Ge", 0.1169, 0.9153, 0.7389], ["O", 0.2179, 0.9326, 0.7093], ["O", 0.2126, 0.9068, 0.8578], ["O", 0.2273, 0.0493, 0.6629], ["Ge", 0.8768, 0.0443, 0.794], ["O", 0.8121, 0.0309, 0.8269], ["O", 0.0549, 0.107, 0.7995], ["O", 0.0907, 0.9413, 0.9107], ["Ge", 0.5218, 0.5241, 0.8579], ["O", 0.704, 0.8704, 0.871], ["Ge", 0.2993, 0.589, 0.8788], ["O", 0.3424, 0.18, 0.6125], ["Ge", 0.0949, 0.2783, 0.894], ["Ge", 0.6326, 0.3022, 0.7131], ["O", 0.7065, 0.3226, 0.6157], ["Ge", 0.0545, 0.865, 0.8786], ["Ge", 0.9998, 0.3361, 0.7686], ["O", 0.2046, 0.4977, 0.657], ["O", 0.5219, 0.6203, 0.774], ["Ge", 0.865, 0.9982, 0.8585], ["O", 0.2606, 0.6371, 0.9095], ["O", 0.1355, 0.7217, 0.6596], ["O", 0.3253, 0.7255, 0.9634], ["O", 0.9677, 0.9254, 0.7302], ["O", 0.1248, 0.3138, 0.6139], ["O", 0.5151, 0.0265, 0.6147], ["O", 0.36, 0.3427, 0.6656], ["Ge", 0.3232, 0.1934, 0.6853], ["O", 0.471, 0.526, 0.6141], ["O", 0.193, 0.414, 0.8709], ["Ge", 0.6661, 0.8332, 0.9061], ["O", 0.2204, 0.0432, 0.7631], ["O", 0.3883, 0.8835, 0.6681], ["O", 0.6929, 0.8627, 0.9644], ["O", 0.6187, 0.3114, 0.7492], ["O", 0.3656, 0.9243, 0.8185], ["O", 0.4526, 0.3546, 0.8709], ["Ge", 0.0612, 0.3852, 0.637], ["Ge", 0.8428, 0.4913, 0.6286], ["O", 0.8531, 0.1696, 0.7755], ["O", 0.8196, 0.4958, 0.6629], ["O", 0.6173, 0.3109, 0.9636], ["O", 0.4945, 0.5852, 0.9687], ["O", 0.8356, 0.6278, 0.6134], ["O", 0.5088, 0.0199, 0.9599], ["O", 0.0806, 0.6903, 0.8147], ["O", 0.7606, 0.6071, 0.9624], ["O", 0.7683, 0.6249, 0.7575], ["O", 0.8549, 0.4575, 0.7833], ["Ge", 0.5852, 0.1766, 0.9415], ["O", 0.4324, 0.5122, 0.8274], ["Ge", 0.9026, 0.3084, 0.942], ["Ge", 0.6901, 0.73, 0.7608], ["Ge", 0.1485, 0.2973, 0.718], ["O", 0.0016, 0.4931, 0.616], ["O", 0.8275, 0.9809, 0.9169], ["O", 0.0323, 0.3472, 0.9182], ["Ge", 0.2357, 0.8071, 0.6901], ["Ge", 0.8148, 0.543, 0.8647], ["O", 0.678, 0.7897, 0.7284], ["Ge", 0.8179, 0.601, 0.6897], ["O", 0.5999, 0.4311, 0.799], ["O", 0.9501, 0.4489, 0.9628], ["O", 0.4728, 0.6236, 0.8781], ["O", 0.4782, 0.4097, 0.9301], ["O", 0.9053, 0.3027, 0.6546]]}, "definitions": "The barrier for holes is the channel's valence edge less the insulator's, and that for electrons is the insulator's conduction edge less the channel's. By our own rule, the glass's valence edge passes over one filled level for every 20 anions, which in oxides usually puts it 0.2 to 0.7 eV under the highest, and with nitrogen can put it further. Its conduction edge passes over up to as many empty levels that are spread over fewer than ten atoms.", "run_times": ["r²SCAN and HSE06 on the channel's crystal (4 atoms): 11 s on 16 vCPUs (Intel Xeon).", "melt, quench and vibrations of the glass with PET-MAD, 6 runs (114 atoms): 2,234 to 2,953 s each on 4 vCPUs (AMD EPYC).", "r²SCAN relaxation of the glass in the DFT code, 6 runs (114 atoms): 148 to 634 s each on 16 vCPUs (AMD EPYC, Intel Xeon).", "levels of the glass in the DFT code, once with HSE06 and twice with dielectric-dependent PBE0, 6 runs (114 atoms): 408 to 4,064 s each on 16 vCPUs (AMD EPYC, Intel Xeon).", "melt and quench of the insulator on the channel with PET-MAD, 10 runs (297 atoms): 1,083 to 3,598 s each on 16 vCPUs (AMD EPYC).", "r²SCAN relaxation of the stack in the DFT code, 10 runs (387 atoms): 411 to 898 s each on 16 vCPUs (AMD EPYC, Intel Xeon)."]}